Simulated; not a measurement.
{"formula": "ZnS", "space_group": "R3m", "property": "point defect", "of": {"defect": "F on S's site", "site": ["S", "3a", 0, 0, 0.5834]}, "method": {"name": "DD-RSH-CAM supercell at one k-point, with the atoms held where r²SCAN left them after a search in PBEsol, and corrected for its size", "program": "VASP 6.6.1, with our DFT code for the band gap and the permittivities, and pydefect 0.10.1 for the correction", "known_error": "Seventeen donors' levels were 0.19 eV from measured ones on average, but the six deeper than 0.1 eV were 0.4 off and the worst 1.7."}, "notes": ["VASP then ran DD-RSH-CAM on four of the defect's structures and on the perfect cell, with the atoms held. Those are the states that were stable in r²SCAN or might become so, and the hybrid hasn't tested any other charge. The valence-band top is the perfect cell's highest level, moved by r²SCAN's step from its k-point to the true top, and the gap of 4.1 eV is DD-RSH-CAM's by our DFT code. DD-RSH-CAM's share of exact exchange falls from 100% at short range to 18% at long range, which is the inverse of the crystal's electronic permittivity, and is half way between at 0.4 Å.", "Only the nearest neighbours are listed, so longer bonds may be left out.", "The remaining notes are on the crystal's structure and ground state.", "The gap in r²SCAN is typically 20 to 30% too narrow, by our tests."], "caution": "Some of these results are doubtful; see the notes after them.", "structure": {"cell": {"a": 3.807, "c": 46.802}, "sites": [["Zn", "3a", 0, 0, 0], ["Zn", "3a", 0, 0, 0.1334], ["Zn", "3a", 0, 0, 0.2667], ["Zn", "3a", 0, 0, 0.4001], ["Zn", "3a", 0, 0, 0.5335], ["S", "3a", 0, 0, 0.0499], ["S", "3a", 0, 0, 0.1833], ["S", "3a", 0, 0, 0.3166], ["S", "3a", 0, 0, 0.45], ["S", "3a", 0, 0, 0.5834]], "relaxed_in": "r²SCAN", "starting_structure": "a measured one from the Crystallography Open Database"}, "values": {"host_band_gap_eV": 4.14, "stable_charges": [1, -1], "transition_levels": [{"charges": "+1/-1", "above_valence_band_eV": 3.14, "below_conduction_band_eV": 1.0}]}, "ground_state": {"method": "r²SCAN", "program": "our DFT code", "energy_above_hull_meV_per_atom": 0, "magnetic_order": "none"}, "notes_on_the_results": {"notes": ["Charges from +1 to −1 were calculated, in a supercell of 70 atoms whose images lie 10.1 Å apart. There, at one k-point, VASP relaxed twelve defect structures with PBEsol, and then, with r²SCAN, the best at each charge that the defect held. A relaxation stops, often at its first step in the second functional, once it is predicted to gain under 4 meV more in the first or 8 meV in the second, and that gain is counted. One that runs out of steps may have up to 50 meV left. The size correction (after Kumagai and Oba) uses a static permittivity of 8.3 to 8.7 by axis. Of three sites it is on the one that is lowest at a charge of +1, by 0.01 and 0.03 eV in PBEsol. Its other charges were started only there, and on another site its levels may differ. Of the five sites that S has, only three were calculated.", "As the Fermi level rises through the gap, the defect's charge goes from +1 to −1. (+1/−1) lies 3.14 eV above the valence-band top and 1.00 eV below the conduction-band bottom. It takes more than one electron at once (negative U), and there the charge 0 lies 0.22 eV higher.", "Counting from the valence-band top, the study from r²SCAN's energies, in HSE06's gap of 3.4 eV, has (+1/−1) at 2.53 eV. That puts (+1/−1) 0.89 eV below HSE06's conduction-band bottom.", "At a charge of +1, it has 3 Zn at 2.19 to 2.23 Å, where S had 4 Zn at 2.33 Å, and lies 0.5 Å off the site. At a charge of −1, it has 3 Zn at 2.00 to 2.45 Å, where S had 4 Zn at 2.33 Å, and lies 1.1 Å off the site, and one Zn atom has moved 0.8 Å towards the defect's site.", "Another form of this crystal is 2 meV per atom lower, so this one may be unstable to a distortion that this supercell can't hold."]}, "run_times": {"this_property": ["Our DFT code, r²SCAN DFPT permittivity and Born charges with their ground state (10 atoms, 100 k-points, 240-point k-mesh for the field's response in a reduced basis): 2.9 min on 16 vCPUs (AMD EPYC).", "Our DFT code, RPA@r²SCAN dielectric matrix at one q-point with its ground state (10 atoms, 4 k-points, 817 empty bands, 150 eV screening cutoff): 13 s on 16 vCPUs (AMD EPYC).", "Our DFT code, DD-RSH-CAM single point (10 atoms, 64 k-points): 29 s on 16 vCPUs (AMD EPYC).", "Our DFT code, r²SCAN single point (10 atoms, 64 k-points): 6 s on 4 vCPUs (Intel Xeon).", "Our DFT code, HSE06 single point (10 atoms, 64 k-points): 31 s on 16 vCPUs (Intel Xeon).", "Our DFT code, r²SCAN single point with band energies (10 atoms, 121 k-points, bands at 4 k-points): 17 s on 4 vCPUs (Intel Xeon).", "Our DFT code, r²SCAN DFPT Γ-point phonons, permittivity and Born charges with their ground state (10 atoms, 100 k-points, 240-point k-mesh for the field's response in a reduced basis): 8.2 min on 16 vCPUs (Intel Xeon).", "pydefect, finite-size charge corrections, 16 runs: 2 to 3 s each on 4 vCPUs (AMD EPYC), summing to 37 s.", "Its runs, timed or not, include those on the perfect crystal, and the semilocal search for the defect's structures."]}}